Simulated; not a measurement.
{"formula": "K3ScS3", "space_group": "C2/m", "property": "relaxed structure and formation energy", "method": {"name": "r²SCAN+rVV10", "program": "dft"}, "notes": ["A learned potential took the relaxation's first steps, and DFT finished it. No distortion of lower symmetry was looked for, except any that an order of spins or orbitals brings, so the crystal may be unstable against one.", "The hull is built from a list of measured and predicted phases of these elements, in the same method. Most of those were relaxed by a learned potential and then loosely by DFT, which in a few left the potential's cell as it was.", "In our tests the cohesive energies of 22 transition metals missed by 0.4 eV per atom on average, and a compound carries its elements' errors in proportion.", "A label such as K1 counts that element's sites, in the structure's order.", "The formation energy is relative to bcc K, hcp Sc (ferromagnetic in r²SCAN+rVV10, unlike the real metal; the moments lower that metal by about 40 meV per Sc atom) and orthorhombic S₈.", "Our list of phases has no other structure of this formula, so none was compared.", "The gap in r²SCAN+rVV10 is typically 20 to 30% too narrow, by our tests."], "values": {"formation_energy_eV_per_atom": -1.691, "energy_above_hull_meV_per_atom": 28, "cohesive_energy_eV_per_atom": 4.01, "band_gap_eV": 2.88, "gap_is_direct": true, "least_direct_gap_eV": 2.88, "density_g_per_cm3": 2.02, "volume_Å3_per_atom": 30.3, "magnetic_order": "none", "dimensions_of_bonding": 3, "is_polar": false, "nearest_neighbours_Å": {"Sc–S": 2.38, "K–S": 3.0}, "neighbours": {"K1": "6 S (2 at 3.14, 2 at 3.35 and 2 at 3.41 Å) [KS₆ octahedron, angles 72 to 101°]", "K2": "6 S (2 at 3.19, 2 at 3.34 and 2 at 3.74 Å) and 2 Sc at 3.69 Å", "K3": "5 S (1 at 3.00, 2 at 3.26 and 2 at 3.36 Å) and 1 K at 3.09 Å", "Sc": "4 S (2 at 2.38, 1 at 2.47 and 1 at 2.49 Å) [ScS₄ tetrahedron, angles 93 to 117°]", "S1": "2 Sc at 2.47 and 2.49 Å (87° apart) and 5 K (1 at 3.00, 2 at 3.35 and 2 at 3.74 Å)", "S2": "1 Sc at 2.38 Å and 6 K at 3.14 to 3.41 Å"}, "shortest_distances_of_other_pairs_Å": {"Sc–Sc": 3.42}, "lowest_mixture_of_other_formulas": [{"formula": "KScS2", "space_group": "R-3m", "share_of_atoms": 0.571, "formation_energy_eV_per_atom": -2.056}, {"formula": "K2S", "space_group": "Fm-3m", "share_of_atoms": 0.429, "formation_energy_eV_per_atom": -1.27, "structure_is_from": "the Materials Project"}], "energy_above_that_mixture_meV_per_atom": 28}, "structure": {"cell": {"a": 8.6, "b": 13.129, "c": 7.63, "beta": 100.06}, "sites": [["K", "4g", 0, 0.179, 0], ["K", "4h", 0, 0.2495, 0.5], ["K", "4i", 0.3863, 0, 0.1361], ["Sc", "4i", 0.177, 0, 0.6426], ["S", "4i", 0.1007, 0, 0.3124], ["S", "8j", 0.1938, 0.3511, 0.2259]], "relaxed_in": "r²SCAN+rVV10", "before_relaxation": {"source": "a calculated one from the Alexandria database", "space_group": "C2/m", "cell": {"a": 8.674, "b": 13.42, "c": 7.744, "beta": 100.43}, "sites": [["K", "4g", 0, 0.1816, 0], ["K", "4h", 0, 0.2499, 0.5], ["K", "4i", 0.3849, 0, 0.1384], ["Sc", "4i", 0.1762, 0, 0.6431], ["S", "4i", 0.1008, 0, 0.3152], ["S", "8j", 0.193, 0.3534, 0.2277]]}}, "notes_on_the_results": {"notes": ["Through its 4 S, Sc shares an edge with 1 Sc. That count leaves out K.", "The relaxed crystal is itself among the listed phases, one from Alexandria.", "No moments survive from a start with parallel spins.", "The band gap is direct, at the zone-boundary point k = (0, 1, 0.5). Here k is in the reciprocal axes of the conventional cell."], "on_the_method": {"known_error": "On compounds with a large volume per atom in our tests, it missed measured formation enthalpies by 0.06 eV per atom and volumes by 1.7% on average. Its competing phases and elements may have used any of our builds. Put on one zero, their energies agreed within 0.13 meV per atom in nine of ten, but about one magnetic run in fifty ended in another state."}}, "run_times": {"relaxation_and_ground_state": ["The learned potential PET-MAD, first guess at the structure, which DFT may not use (14 atoms): 11 s on 4 vCPUs (Intel Xeon).", "r²SCAN+rVV10 single point (14 atoms, 3×3×3 k-mesh, spin-polarised): 14 s on 4 vCPUs (AMD EPYC).", "r²SCAN+rVV10 single point (14 atoms, 96 k-points): 9 s on 16 vCPUs (AMD EPYC).", "r²SCAN+rVV10 relaxation (14 atoms, 3×3×3 k-mesh, 5 steps): 7 s on 16 vCPUs (AMD EPYC).", "r²SCAN+rVV10 single point with band energies, 2 runs (14 atoms, 3×3×3 k-mesh): 4 s (bands at 15 k-points) and 7 s (bands at 44 k-points) on 16 vCPUs (AMD EPYC).", "Together these used 8.9 vCPU-minutes."]}}